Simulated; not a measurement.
{"formula": "ScFeC2", "space_group": "Amm2", "property": "magnetic ground state among collinear orders", "method": {"name": "r²SCAN", "program": "dft", "known_error": "On metals of V to Ni other than oxides and halides in our tests, it told rightly whether a magnet has a net moment or is an antiferromagnet in 82 of 96, made strong magnets' net moments 14% too large on average, and gave moments to 13 of 22 that have no magnetic order. Its competing phases and elements may have used any of our builds. Put on one zero, their energies agreed within 0.13 meV per atom in nine of ten, but about one magnetic run in fifty ended in another state."}, "notes": ["The moments are spins alone, and a site's is that within a sphere whose radius is about 0.4 of its atom's shortest bond.", "r²SCAN puts the magnetic metals Cr, Fe and Co too low in energy beside many of their compounds, so one that has been made can seem unstable, most of all where that element is among its competing phases.", "Plain r²SCAN's moments in the antiferromagnetic metals that we tested were about right where the measured ones are large, but 1 to 2 μB too high where those are about 2 μB or less. Plain r²SCAN also gives moments, small or large, to many metals that have no magnetic order."], "caution": "Some of these results are doubtful; see the notes after them.", "values": {"magnetic_order": "antiferromagnetic", "kind_of_order_is_decided_in_this_method": true, "net_moment_μB_per_formula_unit": 0.0, "site_moments_μB": {"Sc": [0.05, -0.05], "Fe": [1.68, -1.68]}, "list_of_orders": [{"order": "the ground state's order (spins opposed in none of the Fe–Fe pairs at 3.25 Å, all at 3.68 Å and none at 4.47 Å)", "energy_meV_per_magnetic_atom": -9.7}, {"order": "parallel spins", "energy_meV_per_magnetic_atom": 0}, {"order": "spins opposed in none of the Fe–Fe pairs at 3.25 Å, half at 3.68 Å and all at 4.47 Å", "energy_meV_per_magnetic_atom": 4.1}, {"order": "spins opposed in half of the Fe–Fe pairs at 3.25 Å, all at 3.68 Å and none at 4.47 Å", "energy_meV_per_magnetic_atom": 11.1}, {"order": "spins opposed in all of the Fe–Fe pairs at 3.25 Å, all at 3.68 Å and none at 4.47 Å", "energy_meV_per_magnetic_atom": 42}]}, "structure": {"cell": {"a": 3.234, "b": 4.464, "c": 5.896}, "sites": [["Sc", "2a", 0, 0, 0], ["Fe", "2b", 0.5, 0, 0.4083], ["C", "4e", 0.5, 0.157, 0.7151]], "relaxed_in": "r²SCAN", "starting_structure": "a calculated one from the Alexandria database"}, "ground_state": {"method": "r²SCAN", "program": "dft", "energy_above_hull_meV_per_atom": 74}, "notes_on_the_results": {"notes": ["By their coarse meshes of k-points, the list's energies can be several meV off.", "Another structure of this formula, one from the Materials Project in space group P4/nmm, lies 35 meV per atom below the crystal.", "Spins are parallel out to 3.23 Å, and opposed in all of the Fe–Fe pairs at 3.70 Å and in none at 4.46 Å. The spins form alternating (001) layers, 2.9 Å apart.", "This is the lowest state found from 16 collinear starts. The list's distances and energies, per Fe, are from rougher runs with fewer k-points, on the structure relaxed from parallel spins. With the two compared states relaxed and with the full k-points, this state lies 21 meV per Fe below parallel spins. The list leaves out further states, from +11.5 up."]}}